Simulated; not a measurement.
{"formula": "BaCr2O4", "space_group": "Pmmn", "property": "a calculation that gave no result", "of": {"calculation": "magnetocrystalline anisotropy", "settings": {"functional": "r2SCAN", "self-consistent": false}}, "method": {"name": "magnetocrystalline anisotropy, for the crystal as relaxed in r²SCAN+U (U = 1 eV on Cr)", "program": "dft"}, "notes": ["The remaining notes are on the crystal's structure and ground state.", "In our tests on oxides, the gap in r²SCAN with a U missed measured ones by 0.5 eV on average, and was about as often too wide as too narrow.", "r²SCAN+U can choose the wrong magnetic order, or give one to a crystal that really has none."], "caution": "The crystal's structure or ground state is in some doubt; see the notes after the results.", "structure": {"origin_choice": 2, "cell": {"a": 5.926, "b": 12.321, "c": 5.171}, "sites": [["Ba", "2a", 0.25, 0.25, 0.1323], ["Ba", "2b", 0.25, 0.75, 0.4437], ["Cr", "4c", 0, 0, 0], ["Cr", "4e", 0.25, 0.0052, 0.5022], ["O", "4e", 0.25, 0.086, 0.8311], ["O", "4e", 0.25, 0.5803, 0.1685], ["O", "8g", -0.0029, 0.0871, 0.3335]], "relaxed_in": "r²SCAN+U (U = 1 eV on Cr)", "starting_structure": "a measured one from the Crystallography Open Database"}, "ground_state": {"method": "r²SCAN+U", "program": "dft", "energy_above_hull_meV_per_atom": 0, "magnetic_order": "antiferromagnetic"}, "notes_on_the_results": {"notes": ["The anisotropy is not settled, since the spins' response to spin–orbit coupling comes out unstable. An unstable response may be the method's fault, or the calculated collinear order may be no minimum.", "The remaining notes are on the crystal's structure and ground state.", "In its magnetic order, a distortion shifts atoms by up to 0.05 Å, which is averaged out in the structure that is given."]}, "run_times": {"this_calculation": ["r²SCAN single point with force-theorem magnetic anisotropy, stopped by an error, 3 runs (28 atoms, 24 k-points, spin-polarised): 83 to 97 s each on 16 vCPUs (AMD EPYC), summing to 4.5 min."]}}